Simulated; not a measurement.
{"material": "amorphous SiO₂/largely crystalline HfO₂ with an oxide layer of V, at 10.9×10¹⁴ cations/cm²", "family": "thinner and thicker dipole layers between amorphous silica and largely crystalline hafnia", "design": {"dopant": "V", "codopant": null, "share": 50, "cations": 12}, "added_cations_1e14_per_cm2": {"V": 10.88}, "method": "Learned potentials made this structure. NEP89 quenched the two films, and PET-MAD relaxed them, and then, with every mass set to 25 u, melted the middle of the stack at 5000 K, held it at 3200 K for 4.5 ps, cooled it to 1400 K in 9 ps and then to 100 K, and relaxed it. r²SCAN at 500 eV (PAW, Γ point, dipole correction) then relaxed it for up to 12 steps, towards 0.12 eV/Å. Atoms tagged 0 stayed where the potentials put them, and those tagged 2 moved as one body. The undoped stacks' and crystalline oxides' values were calculated beforehand in the DFT code, with the same PAW files. A threshold shift is the vacuum step of a blank, which is the same stack with a layer of HfO₂, less this stack's. Each film's order is measured by the strongest Bragg peak of its outermost 12 cations, which is 1 in a perfect crystal. With only that many atoms, even a glass has a sizeable peak by chance. They are mostly atoms that are held during the melt, so either film can be less ordered nearer the layer. A cell counts only if a chain of bonds to oxygen joins the silica to the hafnia. By our own rule, a bond is within 1.25 times the sum of two covalent radii, or 3.1 Å for Ag, Cd, Hg, Tl, Pb, Bi and Po. This test wasn't applied to the blank's cells, or to those of the check against measurements. The blank's layer has as many cations as this one. What HSE06 adds to the blank is taken from a blank with eight.", "check_against_measurements": "At this dose the method failed its check. With La, Al and Y, mean shifts from the blank were 0.37 V off, where predicting no shift gives 0.29, though the three came out in the measured order. From the stack with no layer, which wasn't the check's zero, they were 0.20 V off. The measured values were interpolated or scaled from other doses, and the other elements and quantities are unchecked at this one. No measured shift was compared for V.", "limits": "There is no silicon channel, gate metal or fixed charge, and the layer was put at the interface by hand. The potentials have no explicit long-range electrostatics. PET-MAD's energies favour large dipoles more than r²SCAN's do, so it probably exaggerates differences between layers. The slab's free faces can set its gap. The melt's height is fixed by an assumed volume for each oxide, which the added thickness mostly repeats.", "zero_of_the_shifts": "The blank only adds HfO₂ to HfO₂, which should shift nothing, yet its vacuum step lies 0.41 ± 0.05 V from that of the stack with no layer, for an unknown cause. So the zero of these shifts is unsure by about that much, and those from the blank were mostly more negative than the measured ones.", "threshold_shift_of_all_cells_V": {"mean": -0.652, "standard_error": 0.079, "cells": 111, "mean_from_the_stack_with_no_layer": -0.259}, "r2SCAN": {"vacuum_step_hafnia_less_silica_eV": -0.521, "slab_gap_eV": 1.244, "highest_filled_state_shares": {"Si": 0.0, "O": 0.95, "Hf": 0.05, "V": 0.0}, "lowest_empty_state_shares": {"Si": 0.0, "O": 0.23, "Hf": 0.01, "V": 0.76}, "threshold_shift_V": -1.625, "largest_force_left_eV_per_angstrom": 0.106, "dopants": {"V": {"effective_coordination_number": 3.72, "oxygen_bond_angstrom": 1.707, "share_of_its_oxygens_on_Si": 0.19, "share_of_its_oxygens_on_Hf": 0.38}}, "strongest_Bragg_peak_of_the_outermost": {"Hf": 1.0, "Si": 0.55}, "fewest_bonds_to_cut_to_part_the_films": 6, "Si_O_Si_bridges": 44, "oxygens_on_one_Si": 8, "O_O_bonds": 0}, "structure_from_the_learned_potentials": {"cell_angstrom": [10.5, 10.5, 32.0], "elements": "Si O O Si O O Si O O O O O O O O O O O Si Si O Si O O O O Si Si O O Si O O Si Si O Si O Si Si O O O O Si Si O O O O O O O Si Si O O O Si Si Si O O Si O O O Si O O O Si O Hf Hf O Hf O O O Hf O O Hf O O O O O O Hf Hf Hf O O O O Hf O Hf Hf O O Hf Hf O O Hf O Hf Hf O Hf O Hf O Hf O O O O O Hf O O Hf O O O Hf O O O O O O O O O O O Hf O Hf O V O O O O O O V O O V O V O O O V O V V V O O O V O O O O O O O O V V O O O O O V", "tags": "110110010111001001101111011001000100010100000111100100100011011010001010111222122112212221121211222211121221122221121111221122121121211221221112111111111111111111111111111111111111111111", "positions_angstrom": [[9.157, 2.432, 11.71], [3.654, 6.792, 9.858], [6.627, 9.704, 5.528], [9.789, 10.211, 12.039], [5.678, 0.3, 11.621], [6.718, 4.893, 7.722], [4.509, 2.993, 8.435], [5.875, 2.949, 9.296], [7.6, 8.615, 7.819], [2.712, 1.97, 13.646], [8.81, 3.786, 12.524], [7.21, 10.241, 9.684], [5.556, 5.339, 5.384], [1.045, 4.351, 6.045], [4.066, 9.473, 9.816], [8.348, 3.036, 8.385], [1.243, 9.675, 5.658], [7.598, 4.76, 10.253], [2.048, 5.728, 13.751], [0.204, 8.68, 6.435], [4.405, 8.144, 12.033], [7.194, 0.366, 11.157], [6.287, 5.65, 15.472], [8.174, 9.956, 12.07], [4.457, 6.346, 7.504], [9.973, 1.275, 12.49], [4.552, 8.041, 10.405], [7.862, 9.688, 6.604], [9.864, 2.401, 6.348], [1.376, 6.597, 12.555], [4.021, 10.445, 8.544], [7.293, 3.114, 5.936], [2.915, 6.08, 5.411], [0.899, 3.454, 9.983], [3.371, 5.82, 8.567], [4.822, 3.277, 6.855], [7.117, 3.914, 8.965], [10.385, 10.041, 10.522], [1.555, 5.878, 6.301], [8.24, 5.103, 11.691], [3.652, 4.265, 8.984], [3.831, 10.454, 5.424], [1.917, 5.953, 7.882], [3.85, 1.557, 8.634], [6.113, 4.17, 6.383], [2.818, 3.031, 12.339], [6.13, 7.83, 10.004], [9.966, 2.903, 10.422], [7.73, 1.876, 11.192], [1.891, 1.73, 6.277], [5.171, 9.845, 7.562], [1.949, 2.744, 11.008], [8.015, 0.734, 7.093], [0.844, 2.901, 6.781], [0.539, 6.319, 11.2], [9.223, 9.119, 5.926], [2.683, 10.059, 7.709], [0.941, 3.118, 8.395], [10.329, 8.691, 9.592], [7.383, 8.655, 9.386], [2.395, 0.167, 6.222], [6.413, 4.387, 17.748], [4.59, 10.488, 13.957], [8.362, 2.306, 6.914], [7.155, 3.246, 14.947], [4.749, 7.971, 5.505], [0.517, 7.113, 6.043], [4.431, 6.442, 5.89], [7.056, 5.544, 12.728], [0.293, 8.938, 8.042], [1.016, 5.029, 10.337], [5.069, 9.499, 5.963], [6.916, 6.408, 19.196], [5.823, 2.084, 22.457], [8.022, 1.621, 20.34], [3.54, 9.04, 24.796], [4.657, 7.292, 25.085], [6.022, 0.289, 26.558], [9.376, 7.657, 19.218], [3.538, 5.545, 24.797], [4.655, 0.29, 25.082], [4.538, 2.85, 15.848], [8.525, 3.456, 19.341], [7.32, 9.034, 26.186], [3.54, 2.042, 24.795], [0.536, 9.749, 17.961], [8.79, 5.538, 24.797], [6.066, 2.034, 24.599], [8.465, 0.284, 26.608], [10.416, 9.144, 13.049], [3.98, 7.133, 21.278], [2.072, 9.039, 26.19], [0.674, 5.346, 22.334], [3.216, 3.792, 26.609], [4.359, 2.643, 11.982], [3.034, 0.2, 11.773], [8.464, 3.783, 26.607], [4.654, 3.793, 25.083], [8.469, 7.286, 26.614], [7.317, 2.034, 26.184], [3.507, 10.492, 21.221], [8.55, 10.466, 19.141], [9.992, 0.202, 23.01], [2.069, 2.041, 26.185], [10.295, 5.928, 16.315], [0.773, 3.791, 26.559], [8.791, 9.034, 24.796], [0.775, 9.142, 22.516], [0.073, 9.528, 20.612], [9.909, 7.286, 25.088], [9.905, 3.786, 25.084], [0.82, 9.029, 24.606], [7.32, 5.535, 26.186], [7.12, 0.485, 21.818], [6.2, 9.169, 22.461], [3.221, 7.293, 26.616], [0.435, 1.988, 22.473], [5.061, 7.476, 22.921], [2.832, 0.73, 16.573], [4.807, 0.189, 22.947], [6.068, 9.032, 24.602], [6.028, 7.286, 26.559], [3.532, 3.911, 21.259], [5.119, 8.106, 14.738], [6.023, 3.789, 26.557], [2.069, 5.541, 26.189], [8.218, 5.617, 21.177], [0.816, 2.034, 24.601], [10.467, 7.275, 22.787], [6.803, 4.3, 20.065], [6.067, 5.536, 24.601], [2.54, 4.316, 19.292], [0.817, 5.535, 24.603], [10.042, 2.015, 20.678], [10.133, 4.329, 17.427], [3.215, 0.292, 26.608], [8.789, 2.033, 24.793], [4.674, 3.684, 22.942], [0.778, 7.285, 26.564], [0.774, 0.291, 26.558], [4.966, 9.042, 20.866], [0.008, 3.639, 19.219], [2.66, 5.772, 21.945], [9.905, 0.285, 25.084], [1.772, 3.4, 21.969], [6.192, 3.085, 16.454], [2.464, 8.901, 14.101], [0.19, 5.15, 20.445], [10.038, 3.79, 23.018], [1.104, 1.918, 18.418], [1.245, 6.336, 17.759], [2.834, 0.059, 19.276], [2.697, 5.786, 18.38], [0.555, 0.055, 15.29], [8.294, 6.674, 16.949], [0.722, 9.12, 14.625], [1.932, 3.156, 15.975], [4.106, 8.823, 13.647], [6.669, 1.735, 17.075], [8.831, 5.422, 14.82], [8.826, 8.109, 9.865], [4.276, 0.907, 12.448], [9.471, 6.122, 11.584], [7.353, 4.916, 14.374], [9.829, 9.363, 19.158], [8.113, 7.008, 20.319], [3.334, 6.419, 14.456], [3.794, 5.553, 17.001], [2.643, 4.471, 12.937], [2.974, 2.119, 15.466], [7.663, 8.217, 21.398], [4.133, 1.935, 21.141], [0.984, 5.353, 14.866], [6.254, 2.399, 19.775], [5.66, 7.453, 17.106], [3.337, 7.019, 19.313], [0.075, 7.932, 15.638], [0.795, 7.586, 10.245], [4.088, 7.016, 16.004], [6.756, 6.212, 17.288], [2.558, 8.588, 21.725], [3.097, 8.076, 16.599], [1.893, 0.501, 22.257], [7.357, 3.161, 21.799], [5.019, 5.236, 20.671], [1.826, 0.5, 18.013]]}, "structure_after_r2SCAN": {"cell_angstrom": [10.5, 10.5, 32.0], "elements": "Si O O Si O O Si O O O O O O O O O O O Si Si O Si O O O O Si Si O O Si O O Si Si O Si O Si Si O O O O Si Si O O O O O O O Si Si O O O Si Si Si O O Si O O O Si O O O Si O Hf Hf O Hf O O O Hf O O Hf O O O O O O Hf Hf Hf O O O O Hf O Hf Hf O O Hf Hf O O Hf O Hf Hf O Hf O Hf O Hf O O O O O Hf O O Hf O O O Hf O O O O O O O O O O O Hf O Hf O V O O O O O O V O O V O V O O O V O V V V O O O V O O O O O O O O V V O O O O O V", "tags": "110110010111001001101111011001000100010100000111100100100011011010001010111222122112212221121211222211121221122221121111221122121121211221221112111111111111111111111111111111111111111111", "positions_angstrom": [[9.142, 2.433, 11.702], [3.646, 6.79, 9.857], [6.627, 9.704, 5.528], [9.793, 10.206, 12.035], [5.692, 0.291, 11.699], [6.718, 4.893, 7.722], [4.509, 2.993, 8.435], [5.872, 2.954, 9.299], [7.6, 8.615, 7.819], [2.578, 1.83, 13.671], [8.75, 3.778, 12.516], [7.17, 10.223, 9.7], [5.556, 5.339, 5.384], [1.045, 4.351, 6.045], [4.084, 9.473, 9.818], [8.348, 3.036, 8.385], [1.243, 9.675, 5.658], [7.588, 4.77, 10.242], [1.931, 5.592, 13.824], [0.204, 8.68, 6.435], [4.392, 8.105, 12.037], [7.188, 0.351, 11.172], [6.205, 5.544, 15.412], [8.181, 9.949, 12.072], [4.457, 6.346, 7.504], [9.968, 1.277, 12.478], [4.551, 8.03, 10.41], [7.862, 9.688, 6.604], [9.864, 2.401, 6.348], [1.32, 6.52, 12.627], [4.021, 10.445, 8.544], [7.293, 3.114, 5.936], [2.915, 6.08, 5.411], [0.91, 3.439, 9.99], [3.371, 5.82, 8.567], [4.822, 3.277, 6.855], [7.117, 3.914, 8.965], [10.391, 10.038, 10.515], [1.555, 5.878, 6.301], [8.226, 5.111, 11.68], [3.652, 4.265, 8.984], [3.831, 10.454, 5.424], [1.917, 5.953, 7.882], [3.85, 1.557, 8.634], [6.113, 4.17, 6.383], [2.721, 2.911, 12.395], [6.128, 7.809, 10.003], [9.956, 2.944, 10.433], [7.734, 1.858, 11.16], [1.891, 1.73, 6.277], [5.171, 9.845, 7.562], [1.932, 2.665, 11.0], [8.015, 0.734, 7.093], [0.844, 2.901, 6.781], [0.551, 6.292, 11.221], [9.223, 9.119, 5.926], [2.683, 10.059, 7.709], [0.941, 3.118, 8.395], [10.338, 8.678, 9.599], [7.377, 8.644, 9.388], [2.395, 0.167, 6.222], [6.348, 4.173, 17.583], [4.53, 10.402, 14.013], [8.362, 2.306, 6.914], [6.982, 3.128, 14.739], [4.749, 7.971, 5.505], [0.517, 7.113, 6.043], [4.431, 6.442, 5.89], [7.054, 5.604, 12.7], [0.293, 8.938, 8.042], [1.067, 5.01, 10.362], [5.069, 9.499, 5.963], [6.747, 6.119, 19.178], [5.588, 1.74, 22.599], [7.744, 1.305, 20.288], [3.33, 8.717, 24.898], [4.447, 6.969, 25.187], [5.812, -0.034, 26.66], [9.195, 7.345, 19.301], [3.328, 5.222, 24.899], [4.445, -0.032, 25.184], [4.437, 2.599, 15.792], [8.386, 3.229, 19.396], [7.11, 8.711, 26.288], [3.33, 1.72, 24.897], [0.376, 9.482, 18.043], [8.58, 5.215, 24.899], [5.856, 1.712, 24.701], [8.255, -0.038, 26.71], [10.41, 9.122, 13.029], [3.762, 6.81, 21.392], [1.862, 8.716, 26.292], [0.471, 5.051, 22.426], [3.006, 3.47, 26.711], [4.29, 2.577, 12.092], [3.038, 0.128, 11.789], [8.254, 3.46, 26.709], [4.444, 3.47, 25.185], [8.259, 6.964, 26.716], [7.107, 1.711, 26.286], [3.309, 10.176, 21.288], [8.356, 10.106, 19.184], [9.794, -0.12, 23.1], [1.859, 1.718, 26.287], [10.199, 5.71, 16.405], [0.563, 3.468, 26.661], [8.581, 8.711, 24.898], [0.578, 8.827, 22.623], [-0.122, 9.219, 20.709], [9.699, 6.963, 25.19], [9.695, 3.463, 25.186], [0.61, 8.706, 24.708], [7.11, 5.212, 26.288], [6.846, 0.183, 21.798], [5.988, 8.848, 22.546], [3.011, 6.97, 26.718], [0.21, 1.66, 22.524], [4.872, 7.148, 23.0], [2.666, 0.542, 16.639], [4.586, -0.134, 23.037], [5.858, 8.71, 24.704], [5.818, 6.964, 26.661], [3.339, 3.582, 21.33], [5.008, 7.973, 14.758], [5.813, 3.466, 26.659], [1.859, 5.218, 26.291], [7.894, 5.261, 21.226], [0.606, 1.712, 24.703], [10.257, 6.963, 22.878], [6.54, 3.954, 19.9], [5.857, 5.213, 24.703], [2.284, 4.149, 19.29], [0.607, 5.212, 24.705], [9.735, 1.683, 20.771], [10.101, 4.164, 17.582], [3.005, -0.031, 26.71], [8.579, 1.711, 24.895], [4.388, 3.34, 23.034], [0.568, 6.963, 26.666], [0.564, -0.032, 26.66], [4.759, 8.719, 20.965], [-0.138, 3.4, 19.398], [2.475, 5.409, 22.074], [9.695, -0.038, 25.186], [1.464, 3.037, 21.698], [6.121, 2.872, 16.282], [2.416, 8.783, 14.141], [-0.074, 4.989, 20.55], [9.882, 3.47, 23.103], [0.919, 1.646, 18.525], [1.127, 6.275, 17.769], [2.657, -0.194, 19.339], [2.529, 5.618, 18.425], [0.466, -0.142, 15.391], [8.201, 6.476, 16.984], [0.652, 8.966, 14.635], [1.861, 2.982, 16.056], [4.049, 8.74, 13.67], [6.691, 1.514, 16.8], [8.738, 5.226, 14.873], [8.828, 8.109, 9.862], [4.254, 0.837, 12.507], [9.474, 6.097, 11.553], [7.264, 4.837, 14.308], [9.661, 9.041, 19.241], [7.92, 6.658, 20.395], [3.218, 6.256, 14.546], [3.702, 5.414, 17.081], [2.503, 4.346, 12.981], [2.841, 1.903, 15.511], [7.43, 7.865, 21.462], [4.048, 1.619, 21.165], [0.869, 5.155, 14.919], [6.144, 2.091, 19.381], [5.589, 7.288, 17.09], [3.164, 6.809, 19.412], [0.021, 7.722, 15.569], [0.796, 7.575, 10.277], [3.987, 6.867, 16.067], [6.656, 6.02, 17.3], [2.362, 8.269, 21.827], [3.023, 7.949, 16.666], [1.702, 0.198, 22.323], [6.93, 2.809, 21.636], [4.772, 4.878, 20.638], [1.64, 0.244, 18.077]]}, "notes_on_the_results": {"note": "This is one small cell. Its step scatters from cell to cell by 0.6 to 1.2 V, depending on the layer, so only the mean of many is a prediction. A state's shares are as the DFT code divides it among the atoms, and another division would give other shares. In 27 of the 111 cells in the mean, cutting 3 bonds or fewer would part the two films. The other 84 have a mean shift of −0.61 ± 0.08 V."}, "run_times": ["melt and quench of 2 cells with the learned potential PET-MAD, 64 runs (186 atoms): 2,496 to 8,073 s each on 4 vCPUs (AMD EPYC, Intel Xeon).", "r²SCAN relaxation, 127 runs (186 atoms): 136 to 1,476 s each on 16 vCPUs (AMD EPYC, Intel Xeon).", "HSE06 single point, 4 runs (186 atoms): 783 to 1,793 s each on 16 vCPUs (AMD EPYC, Intel Xeon)."]}